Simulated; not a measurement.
{"formula": "Y2ThRu3", "space_group": "P-3m1", "property": "relaxed structure and formation energy", "method": {"name": "r²SCAN", "program": "our DFT code", "known_error": "On alloys and other crystals with few anions or none in our tests, it missed measured formation enthalpies by 0.05 eV per atom and volumes by 1.5% on average. Its competing phases and elements may have used any of our builds. Put on one zero, their energies agreed within 0.13 meV per atom in nine of ten, but about one magnetic run in fifty ended in another state."}, "notes": ["A learned potential took the relaxation's first steps, and DFT finished it. No distortion of lower symmetry was looked for, except any that an order of spins or orbitals brings, so the crystal may be unstable against one.", "The values with spin–orbit coupling rest on a further run, with no atom moved. All the others leave it out. In our tests on ThN and ThTe, the coupling raised the formation energy by 0.01 eV per atom in our DFT code, but by 0.06 and 0.03 in VASP.", "The hull is built from a list of measured and predicted phases of these elements, in the same method. Most of those were relaxed by a learned potential and then loosely by DFT, which in a few left the potential's cell as it was.", "In our tests the cohesive energies of 22 transition metals missed by 0.4 eV per atom on average, and a compound carries its elements' errors in proportion.", "In our tests the cohesive energies of Th to Cm missed by up to 1 eV per atom.", "The states at the Fermi level are averaged over about 0.1 eV.", "A label such as Ru1 counts that element's sites, in the structure's order.", "The formation energy is relative to hcp Y (ferromagnetic in r²SCAN, unlike the real metal; the moments lower that metal by about 40 meV per Y atom), fcc Th and hcp Ru.", "Our list of phases has no other structure of this formula, so none was compared.", "Thorium has no stable isotope, so this crystal is radioactive."], "structure": {"cell": {"a": 4.864, "c": 5.963}, "sites": [["Y", "2d", "1/3", "2/3", 0.3438], ["Th", "1a", 0, 0, 0], ["Ru", "1b", 0, 0, 0.5], ["Ru", "2d", "1/3", "2/3", 0.8418]], "relaxed_in": "r²SCAN", "before_relaxation": {"source": "a calculated one from the Alexandria database", "space_group": "P-3m1", "cell": {"a": 4.883, "c": 6}, "sites": [["Y", "2d", "1/3", "2/3", 0.3438], ["Th", "1a", 0, 0, 0], ["Ru", "1b", 0, 0, 0.5], ["Ru", "2d", "1/3", "2/3", 0.8429]]}}, "values": {"formation_energy_eV_per_atom": -0.412, "energy_above_hull_meV_per_atom": 7, "cohesive_energy_eV_per_atom": 5.92, "band_gap_eV": 0.0, "states_at_fermi_level_per_eV_per_atom": 0.51, "unenhanced_sommerfeld_coefficient_mJ_per_K2_per_mol_of_atoms": 1.21, "density_g_per_cm3": 9.69, "volume_Å3_per_atom": 20.36, "magnetic_order": "none", "formation_energy_with_spin_orbit_eV_per_atom": -0.429, "band_gap_with_spin_orbit_eV": 0.0, "states_at_fermi_level_with_spin_orbit_per_eV_per_atom": 0.47, "dimensions_of_bonding": 3, "is_polar": false, "nearest_neighbours_Å": {"Th–Ru": 2.96, "Y–Ru": 2.96}, "neighbours": {"Y": "8 Ru at 2.96 to 3.02 Å, 3 Y at 3.37 Å and 3 Th at 3.48 Å", "Th": "8 Ru (6 at 2.96 and 2 at 2.98 Å) and 6 Y at 3.48 Å", "Ru1": "6 Y at 2.96 Å, 2 Th at 2.98 Å and 6 Ru at 3.47 Å", "Ru2": "3 Th at 2.96 Å, 5 Y (1 at 2.97, 1 at 2.99 and 3 at 3.02 Å) and 6 Ru (3 at 3.38 and 3 at 3.47 Å)"}, "lowest_mixture_of_other_formulas": [{"formula": "Y3ThRu4", "space_group": "R-3m", "share_of_atoms": 0.889, "formation_energy_eV_per_atom": -0.404, "structure_is_from": "Alexandria"}, {"formula": "ThRu", "space_group": "Cmcm", "share_of_atoms": 0.111, "formation_energy_eV_per_atom": -0.542, "structure_is_from": "the Materials Project"}], "energy_above_that_mixture_meV_per_atom": 7}, "notes_on_the_results": {"notes": ["The relaxed crystal is itself among the listed phases, one from Alexandria.", "No lower state came from starting with parallel spins."]}, "run_times": {"relaxation_and_ground_state": ["The learned potential PET-MAD, first guess at the structure, which DFT may not use (6 atoms): 13 s on 4 vCPUs (Intel Xeon).", "Our DFT code, r²SCAN single point, 5 runs (6 atoms): from 8 s (288 k-points, light settings) to 18 s (900 k-points) on 4 vCPUs (Intel Xeon), summing to 70 s.", "Our DFT code, r²SCAN relaxation (6 atoms, 448 k-points, 5 steps): 17 s on 4 vCPUs (Intel Xeon).", "Our DFT code, r²SCAN single point with band energies (6 atoms, 448 k-points, bands at 227 k-points): 20 s on 4 vCPUs (Intel Xeon).", "Our DFT code, r²SCAN single point with density of states (6 atoms, 144 k-points, 1,152-point k-mesh for the density of states): 13 s on 4 vCPUs (Intel Xeon).", "Our DFT code, r²SCAN+SOC single point with density of states (6 atoms, 144 k-points, 1,152-point k-mesh for the density of states): 17 s on 16 vCPUs (Intel Xeon).", "Together these used 13 vCPU-minutes."]}}